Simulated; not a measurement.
{"formula": "Rb4HBr2Cl", "space_group": "P2/m", "property": "relaxed structure and formation energy", "method": {"name": "r²SCAN+rVV10", "program": "dft"}, "notes": ["A learned potential took the relaxation's first steps, and DFT finished it. No distortion of lower symmetry was looked for, except any that an order of spins or orbitals brings, so the crystal may be unstable against one.", "The hull is built from a list of measured and predicted phases of these elements, in the same method. Most of those were relaxed by a learned potential and then loosely by DFT, which in a few left the potential's cell as it was.", "A label such as Rb1 counts that element's sites, in the structure's order.", "The formation energy is relative to bcc Rb, H₂ molecules, solid Br₂ and Cl₂ molecules.", "Our list of phases has no other structure of this formula, so none was compared.", "The gap in r²SCAN+rVV10 is typically 20 to 30% too narrow, by our tests."], "structure": {"cell": {"a": 8.068, "b": 4.657, "c": 8.094, "beta": 109.32}, "sites": [["Rb", "2m", 0.2473, 0, 0.7692], ["Rb", "2n", 0.2347, 0.5, 0.2268], ["H", "1a", 0, 0, 0], ["Br", "1f", 0, 0.5, 0.5], ["Br", "1g", 0.5, 0, 0.5], ["Cl", "1e", 0.5, 0.5, 0]], "relaxed_in": "r²SCAN+rVV10", "before_relaxation": {"source": "a calculated one from the Alexandria database", "space_group": "P2/m", "cell": {"a": 8.242, "b": 4.758, "c": 8.278, "beta": 109.27}, "sites": [["Rb", "2m", 0.2474, 0, 0.768], ["Rb", "2n", 0.2361, 0.5, 0.2287], ["H", "1a", 0, 0, 0], ["Br", "1f", 0, 0.5, 0.5], ["Br", "1g", 0.5, 0, 0.5], ["Cl", "1e", 0.5, 0.5, 0]]}}, "values": {"formation_energy_eV_per_atom": -1.612, "energy_above_hull_meV_per_atom": 20, "cohesive_energy_eV_per_atom": 2.85, "band_gap_eV": 4.04, "gap_is_direct": false, "least_direct_gap_eV": 4.2, "density_g_per_cm3": 3.11, "volume_Å3_per_atom": 35.87, "magnetic_order": "none", "dimensions_of_bonding": 3, "is_polar": false, "nearest_neighbours_Å": {"Rb–H": 3.15, "Rb–Cl": 3.25, "Rb–Br": 3.35}, "neighbours": {"Rb1": "1 H at 3.15 Å, 2 Cl at 3.25 Å and 3 Br (2 at 3.36 and 1 at 3.44 Å) [RbHCl₂Br₃ octahedron, uneven bonds, angles 86 to 93°]", "Rb2": "2 H at 3.17 Å, 1 Cl at 3.25 Å and 3 Br (1 at 3.35 and 2 at 3.43 Å) [RbH₂ClBr₃ octahedron, uneven bonds, angles 86 to 94°]", "H": "6 Rb (2 at 3.15 and 4 at 3.17 Å)", "Br1": "6 Rb (2 at 3.35 and 4 at 3.36 Å)", "Br2": "6 Rb (4 at 3.43 and 2 at 3.44 Å)", "Cl": "6 Rb at 3.25 Å"}, "lowest_mixture_of_other_formulas": [{"formula": "RbBr", "space_group": "Pm-3m", "share_of_atoms": 0.5, "formation_energy_eV_per_atom": -1.985, "structure_is_from": "the Materials Project"}, {"formula": "RbCl", "space_group": "Pm-3m", "share_of_atoms": 0.25, "formation_energy_eV_per_atom": -2.282, "structure_is_from": "the Materials Project"}, {"formula": "RbH", "space_group": "Fm-3m", "share_of_atoms": 0.25, "formation_energy_eV_per_atom": -0.279, "structure_is_from": "the Materials Project"}], "energy_above_that_mixture_meV_per_atom": 20}, "notes_on_the_results": {"notes": ["The RbBr in the mixture lies 3 meV per atom below its usual form, which is in space group Fm-3m (COD 9009737).", "The RbCl in the mixture lies 5 meV per atom below its usual form, which is in space group Fm-3m (COD 9009736).", "No moments survive from a start with parallel spins.", "The band gap is indirect, from the zone-boundary point k = (0.5, 0.5, 0) to the zone-boundary point k = (0.5, 0, 0). The least direct gap lies at the zone-boundary point k = (0, 0, 0.5). Here k is in the reciprocal axes of the conventional cell."], "on_the_method": {"known_error": "On compounds with a large volume per atom in our tests, it missed measured formation enthalpies by 0.06 eV per atom and volumes by 1.7% on average. Its competing phases and elements may have used any of our builds. Put on one zero, their energies agreed within 0.13 meV per atom in nine of ten, but about one magnetic run in fifty ended in another state."}}, "run_times": {"relaxation_and_ground_state": ["The learned potential PET-MAD, first guess at the structure, which DFT may not use (8 atoms): 13 s on 4 vCPUs (Intel Xeon).", "r²SCAN+rVV10 single point (8 atoms, 32 k-points, spin-polarised): 9 s on 4 vCPUs (Intel Xeon).", "r²SCAN+rVV10 relaxation (8 atoms, 32 k-points, 6 steps): 11 s on 4 vCPUs (Intel Xeon).", "r²SCAN+rVV10 relaxation (8 atoms, 128 k-points, 2 steps): 10 s on 16 vCPUs (AMD EPYC).", "r²SCAN+rVV10 single point with band energies (8 atoms, 32 k-points, bands at 96 k-points): 6 s on 16 vCPUs (AMD EPYC).", "r²SCAN+rVV10 single point with band energies (8 atoms, 32 k-points, bands at 43 k-points): 17 s on 4 vCPUs (Intel Xeon).", "Together these used 7.6 vCPU-minutes."]}}